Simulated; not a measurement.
{"formula": "Fe5Ni6Ir", "space_group": "Immm", "property": "Mössbauer parameters", "of": {"nucleus": "193Ir"}, "method": {"name": "r²SCAN", "program": "dft", "known_error": "These runs use the DFT code's usual PAW data, as the ground state did."}, "notes": ["The hyperfine field rests on the calculated magnetic order, leaves out its orbital and dipolar parts, which can be as large, and isn't given as a value. It has hardly been tested at this nucleus, and may be several times off.", "Spin–orbit coupling is left out, which can move the gradients at and beside Ir. In our tests it moved some heavy elements' by next to nothing, and Bi's in Bi₂Se₃ by over half.", "The gradients are those of the magnetic state, whose order, uneven filling of the orbitals or slight distortion can give a site a gradient or an asymmetry that the structure's symmetry forbids.", "The remaining notes are on the crystal's structure and ground state.", "r²SCAN puts the magnetic metals Cr, Fe and Co too low in energy beside many of their compounds, so one that has been made can seem unstable, most of all where that element is among its competing phases.", "The magnetic orders were compared without spin–orbit coupling, which is strong on Ir, and can change which is lowest.", "r²SCAN can give a metal moments that are too large, or that the real one lacks, and can choose the wrong order."], "values": {"sites": {"Ir": {"isomer_shift_mm_per_s": 0.85, "quadrupole_splitting_mm_per_s": 0.48, "Vzz_1e21_V_per_m2": 3.13, "asymmetry": 0.06, "Vzz_axis": "along a", "contact_hyperfine_field_T": null}}}, "structure": {"cell": {"a": 3.582, "b": 7.19, "c": 10.68}, "sites": [["Fe", "2a", 0, 0, 0], ["Fe", "4i", 0, 0, 0.331], ["Fe", "4j", 0.5, 0, 0.1642], ["Ni", "4h", 0, 0.2539, 0.5], ["Ni", "8l", 0, 0.2474, 0.1673], ["Ir", "2d", 0.5, 0, 0.5]], "relaxed_in": "r²SCAN", "starting_structure": "a calculated one from the Alexandria database"}, "ground_state": {"method": "r²SCAN", "program": "dft", "energy_above_hull_meV_per_atom": 32, "magnetic_order": "ferromagnetic"}, "notes_on_the_results": {"notes": ["The parameters are for atoms at rest. Velocities are for the γ ray of 73 keV. The splitting has the sign of eQVzz, for the ground level's tabulated quadrupole moment Q of +751 mb (Stone, IAEA, INDC(NDS)-0833, 2021).", "At Ir the calculation gives a contact hyperfine field of −99.2 T, counted as positive along the crystal's net spin moment.", "By Löwdin's projections in the DFT code, Ir's d orbitals hold 8.18 electrons, and dxy + dx²−y² − (dxz + dyz)/2 − dz² is −0.01, with z along the axis of Vzz. These counts move charge from anions to cations, so they compare only between sites with like neighbours, and to about 0.03 electron. A positive imbalance makes Vzz more positive, but uneven p orbitals, which aren't counted, often outweigh it.", "The isomer shift is against Ir metal, from the density at the nucleus by a straight line that is fitted to the measured shifts of 7 sites. So few sites make the known error itself unsure, and five of them are complex ions, which we calculated in salts of our own choice."]}, "run_times": {"this_property": ["r²SCAN single point with electric field gradients (12 atoms, 1,296 k-points, spin-polarised): 60 s on 16 vCPUs (Intel Xeon).", "r²SCAN single point with electric field gradients on a coarser k-mesh as a check (12 atoms, 675 k-points, spin-polarised): 31 s on 16 vCPUs (Intel Xeon).", "r²SCAN single point (12 atoms, 675 k-points, spin-polarised): 63 s on 16 vCPUs (AMD EPYC).", "Together these used 41 vCPU-minutes."]}}